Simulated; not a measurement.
{"formula": "LiMg2Tl", "space_group": "Fm-3m", "property": "plasma frequency and Fermi velocity", "method": {"name": "r²SCAN", "program": "The DFT code and BoltzTraP2 26.3.1", "known_error": "In our tests on 28 metals, its plasma frequencies missed the measured ones by 13% in the median and were mostly too high, most of all in the magnets Fe and FeSn, at 1.7 and 2.6 times the measured."}, "notes": ["BoltzTraP2 interpolated the bands from 220 irreducible k-points. The sums over the Fermi surface are at 300 K, without spin–orbit coupling. The plasma frequency is Drude's, unscreened. All electrons are taken to have one mean free path λ, which isn't calculated. Correlations that make electrons heavier are left out.", "The remaining notes are on the crystal's structure and ground state.", "A real form can lie above another if it is made at high pressure or temperature. DFT can also misrank two forms, as r²SCAN puts rutile above anatase, and hcp Co above bcc."], "structure": {"cell": {"a": 6.909}, "sites": [["Li", "4a", 0, 0, 0], ["Mg", "8c", 0.25, 0.25, 0.25], ["Tl", "4b", 0.5, 0.5, 0.5]], "relaxed_in": "r²SCAN", "starting_structure": "a measured one from the Crystallography Open Database"}, "values": {"plasma_frequency_eV": 4.14, "rms_fermi_velocity_1e5_m_per_s": 7.66, "resistivity_times_mean_free_path_1e-16_ohm_m2": 23.9}, "ground_state": {"method": "r²SCAN", "program": "dft", "energy_above_hull_meV_per_atom": 13, "magnetic_order": "none"}, "notes_on_the_results": {"notes": ["On their own k-mesh, these sums have 0.23 states per eV and atom at the Fermi level.", "The remaining notes are on the crystal's structure and ground state.", "Another structure of this formula, one from Alexandria in space group Cmcm, lies 7 meV per atom below the crystal."]}, "run_times": {"this_property": ["r²SCAN single point with band energies, 5 runs (4 atoms, 8×8×8 k-mesh): from 5 s (bands at 45 k-points) to 10 s (bands at 320 k-points) on 4 vCPUs (AMD EPYC), summing to 39 s.", "BoltzTraP2, band interpolation and Boltzmann transport, 3 runs (4 atoms, 5 bands): from 11 s (45 irreducible k-points) to 11 s (220 irreducible k-points) on 4 vCPUs (AMD EPYC), summing to 33 s.", "Together these used 4.8 vCPU-minutes."]}}